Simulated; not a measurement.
{"formula": "Cs4As2O5", "space_group": "Cm", "property": "band gap", "method": {"name": "HSE06, without phonons or spin–orbit coupling, but for the values that name the coupling", "program": "dft", "known_error": "In our tests on 150 semiconductors to which it gave 1 to 4 eV, HSE06 missed the measured gap by 0.3 eV on average, and was up to about 1 eV too narrow in ionic ones."}, "values": {"band_gap_eV": 3.88, "gap_type": "direct", "valence_top_at": "Γ", "conduction_bottom_at": "Γ", "least_direct_gap_eV": 3.88, "band_gap_with_spin_orbit_eV": 3.88}, "structure": {"cell": {"a": 10.328, "b": 6.735, "c": 7.855, "beta": 100.49}, "sites": [["Cs", "2a", 0, 0, 0], ["Cs", "2a", 0.0038, 0, 0.5076], ["Cs", "2a", 0.33, 0, 0.3359], ["Cs", "2a", 0.6654, 0, 0.6632], ["As", "2a", 0.3665, 0, 0.8376], ["As", "2a", 0.6473, 0, 0.1855], ["O", "2a", 0.5376, 0, 0.9723], ["O", "4b", 0.092, 0.2979, 0.2885], ["O", "4b", 0.3847, 0.2008, 0.707]], "relaxed_in": "r²SCAN+rVV10", "starting_structure": "a calculated one from the Alexandria database"}, "ground_state": {"method": "r²SCAN+rVV10", "program": "dft", "energy_above_hull_meV_per_atom": 46, "band_gap_eV": 3.11, "magnetic_order": "none"}, "notes_on_the_results": {"notes": ["Spin–orbit coupling doesn't change the gap in r²SCAN on this structure, and so is taken not to change HSE06's."]}, "run_times": {"this_property": ["HSE06 single point with band energies (11 atoms, 18 k-points, bands at 5 k-points): 27 s on 16 vCPUs (Intel Xeon).", "r²SCAN single point, 2 runs (11 atoms): 8 s (36 k-points) and 16 s (144 k-points) on 4 vCPUs (AMD EPYC).", "r²SCAN single point with band energies (11 atoms, 36 k-points, bands at 77 k-points): 6 s on 16 vCPUs (AMD EPYC).", "r²SCAN single point with band energies (11 atoms, 36 k-points, bands at 20 k-points): 8 s on 4 vCPUs (AMD EPYC).", "r²SCAN+SOC single point with band energies (11 atoms, 36 k-points, with a search for the band edges over many further k-points): 42 s on 16 vCPUs (Intel Xeon).", "Together these used 22 vCPU-minutes.", "Of these, the runs added for a study of the band edges with spin–orbit coupling (methods run: r²SCAN, r²SCAN+SOC) used 15 vCPU-minutes.", "A calculation may also rest on runs that weren't added for it."]}}